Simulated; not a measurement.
{"formula": "Zr3Al4C6", "space_group": "R-3m", "property": "Seebeck coefficient against doping and temperature", "of": {"carriers": "electrons"}, "method": {"name": "Boltzmann equation at a constant relaxation time, on HSE06's bands with spin–orbit coupling, as our own script fitted them to its levels and r²SCAN's", "program": "The DFT code and BoltzTraP2 26.3.1", "known_error": "In our tests on five undoped semimetals at 300 K, it had the wrong sign in two, and missed the measured coefficients by 8 to 79 μV/K, while it gave another, Fe₂VAl, a false gap of about 1 eV. In later tests with the DFT code on ScAs and WSi₂, whose bands overlap by over 1 eV, it had the right signs, and missed their small coefficients by up to 7 μV/K. Our only test on a doped crystal whose bands overlap by over 0.1 eV in r²SCAN was Cu₃SbSe₄, which is really a semiconductor, and there it missed measured coefficients by up to 370 μV/K. Our checks add no k-points between the lines that a note describes, so a value can occasionally be off by several times what they show, above all where many bands cross near an edge, as in a supercell."}, "notes": ["Each mass is that of one parabolic band with as many electrons and the same conductivity or Seebeck coefficient. Those are of the electrons alone, and count the undoped crystal's own among them.", "The values without an axis are for grains of all orientations side by side.", "While one sign of carrier conducts, the coefficient depends on how the relaxation time changes with energy, and not on its length. The second set of values has scattering in proportion to the density of states, which in doped crystals missed measurements by more, nearly always falling short, and sometimes had the wrong sign. Among undoped semimetals it had the measured sign in CoSi, NbP, NbAs, TaAs and ScAs, but on r²SCAN's bands not in Fe₂VAl.", "Doping only moves the Fermi level in the static crystal's bands, which is crude at 10²¹ per cm³. Phonon drag and polarons are left out, and whether the crystal can be so doped or so heated isn't calculated.", "The remaining notes are on the crystal's structure and ground state.", "A measured crystal that otherwise matches it is reported with a distortion to a lower symmetry, which the calculated one lacks."], "caution": "Some of these results are doubtful; see the notes after them.", "structure": {"cell": {"a": 3.34, "c": 49.188}, "sites": [["Zr", "3a", 0, 0, 0], ["Zr", "6c", 0, 0, 0.3885], ["Al", "6c", 0, 0, 0.148], ["Al", "6c", 0, 0, 0.2314], ["C", "6c", 0, 0, 0.0837], ["C", "6c", 0, 0, 0.192], ["C", "6c", 0, 0, 0.3055]], "relaxed_in": "r²SCAN", "starting_structure": "a measured one from the Crystallography Open Database"}, "values": {"net_doping_per_cm3": [1e+18, 1e+19, 1e+20, 1e+21], "seebeck_coefficient_microvolt_per_K": {"300 K": [-2, -2, -2, -2], "600 K": [-1, -1, -2, -3], "900 K": [-1, -1, -1, -4]}, "seebeck_coefficient_with_scattering_by_density_of_states_microvolt_per_K": {"300 K": [-21, -21, -21, -14], "600 K": [-29, -29, -30, -27], "900 K": [-38, -38, -39, -39]}, "seebeck_coefficient_by_axis_microvolt_per_K": {"a": {"300 K": [-1, -1, -2, -1], "600 K": [-1, -1, -1, -2], "900 K": [-1, -1, -1, -4]}, "c": {"300 K": [-6, -6, -9, -16], "600 K": [-11, -12, -14, -11], "900 K": [-3, -4, -5, 1]}}, "conductivity_over_relaxation_time_1e18_per_ohm_m_s": {"300 K": [130, 130, 130, 140], "600 K": [130, 130, 130, 140], "900 K": [130, 130, 130, 140]}, "conductivity_over_relaxation_time_by_axis_1e18_per_ohm_m_s": {"a": {"300 K": [190, 190, 190, 190], "600 K": [190, 190, 190, 190], "900 K": [190, 190, 190, 200]}, "c": {"300 K": [15, 15, 15, 21], "600 K": [16, 16, 17, 20], "900 K": [17, 17, 18, 19]}}, "undoped_seebeck_coefficient_microvolt_per_K": {"300 K": -2, "600 K": -1, "900 K": -1}, "undoped_seebeck_coefficient_with_scattering_by_density_of_states_microvolt_per_K": {"300 K": -21, "600 K": -29, "900 K": -38}, "undoped_seebeck_coefficient_by_axis_microvolt_per_K": {"a": {"300 K": -1, "600 K": -1, "900 K": -1}, "c": {"300 K": -6, "600 K": -11, "900 K": -3}}, "undoped_conductivity_over_relaxation_time_1e18_per_ohm_m_s": {"300 K": 130, "600 K": 130, "900 K": 130}, "undoped_conductivity_over_relaxation_time_by_axis_1e18_per_ohm_m_s": {"a": {"300 K": 190, "600 K": 190, "900 K": 190}, "c": {"300 K": 15, "600 K": 16, "900 K": 17}}, "undoped_carriers_of_each_sign_per_cm3": {"300 K": 1.2e+21, "600 K": 1.2e+21, "900 K": 1.2e+21}, "fermi_level_above_the_conduction_band_bottom_eV": {"300 K": [0.55, 0.55, 0.56, 0.67], "600 K": [0.56, 0.56, 0.57, 0.68], "900 K": [0.56, 0.57, 0.58, 0.69]}, "conductivity_mass_in_electron_masses": {"300 K": [0.35, 0.35, 0.36, 0.41], "600 K": [0.36, 0.36, 0.37, 0.42], "900 K": [0.37, 0.37, 0.38, 0.42]}, "seebeck_mass_in_electron_masses": {"300 K": [0.39, 0.39, 0.39, 0.39], "600 K": [0.41, 0.41, 0.41, 0.4], "900 K": [0.43, 0.43, 0.42, 0.4]}, "highest_power_factor_over_relaxation_time_1e10_W_per_m_K2_s": {"300 K": null, "600 K": 0.092, "900 K": 0.18}, "doping_at_that_power_factor_per_cm3": {"300 K": null, "600 K": 9e+20, "900 K": 1e+21}, "seebeck_coefficient_at_that_power_factor_microvolt_per_K": {"300 K": null, "600 K": -3, "900 K": -4}, "overlap_of_these_bands_eV": 1.01}, "ground_state": {"method": "r²SCAN", "program": "dft", "energy_above_hull_meV_per_atom": 33, "magnetic_order": "none"}, "notes_on_the_results": {"notes": ["The bands are r²SCAN's, corrected by a fit to HSE06's own levels at 39 k-points. Near the edges the fit misses a point that is left out of it by about 8 meV, on average.", "The bands have an overlap of 1.01 eV, against an overlap of 1.04 eV in r²SCAN with spin–orbit coupling. A narrow gap or an overlap can change much with the method, and these results with it.", "The sums count the calculated bands' states within 1.2 eV of the band edges, with BoltzTraP2's limit on the Fermi function's argument (fd._FD_XMAX) set to 60. For the second set, our script finds the mean squared velocity at each energy in bins of 0.005 meV, on up to eight randomly shifted k-meshes.", "BoltzTraP2 interpolated the bands from 1,685 k-points that symmetry leaves distinct, and misses further points in and around the overlap by about 3 meV. The crystal's lattice planes lie up to 16.4 Å apart, so each k-point near a band edge was put on a line of 16 across the zone, at right angles to those planes. As a check, the sums were repeated with lines of half as many, and with a Fourier series that is smoother from one line to the next, and on a coarser mesh of the interpolated bands, each time with other random shifts. That changes the given tables of Seebeck coefficients and conductivities by 1% or less, with a coefficient's size taken as at least 86 μV/K and at most 500. Any that it changes by over 5%, or doesn't give, is null, as is an axis's coefficient wherever its conductivity is. So is any mass or power factor that rests on one, or itself changes by over 10%, or whose best doping isn't settled.", "If the real crystal has a gap, even HSE06 may leave it too narrow or closed, since the structure was relaxed without one, which can move the bonds that set it.", "The undoped crystal's own electrons and holes change the coefficient by 10 μV/K or more up to 10²¹ per cm³ at 300 K, up to 10²¹ at 600 K and up to 10²¹ at 900 K, and the second set's often at heavier doping and lower temperature too. Those values hang on the overlap, and on giving electrons and holes the same relaxation time.", "The undoped values hang on the overlap, and the coefficient above all on the assumption that electrons and holes have the same relaxation time.", "The highest power factor is sought among the dopings of 10¹⁷ to 10²¹ per cm³ that give the coefficient the carriers' own sign, and leave the Fermi level within 0.5 eV of the overlap. At 900 K it is still rising at one of those limits. At 600 and 900 K its coefficient is under 100 μV/K in size, so the carriers' own conduction of heat would leave a poor thermoelectric.", "The remaining notes are on the crystal's structure and ground state.", "The crystal's relaxation began in space group R3m with 13 atoms in the primitive cell, and ended within 0.03 Å of the higher symmetry of space group R-3m."]}, "run_times": {"this_property": ["r²SCAN+SOC single point with band energies, 15 runs (13 atoms, 361 k-points): from 16 s (bands at 8 k-points) to 3.5 min (bands at 172 k-points) on 16 vCPUs, summing to 14 min.", "Gaussian-process model of a hybrid's correction to the bands, 3 runs: 2 s each on 4 vCPUs (AMD EPYC), summing to 6 s.", "HSE06+SOC single point with band energies, 2 runs (13 atoms, 49 k-points, light settings): 6.0 min (bands at 13 k-points) and 6.8 min (bands at 18 k-points) on 16 vCPUs (AMD EPYC).", "BoltzTraP2, band interpolation and Boltzmann transport, 4 runs (13 atoms, 12 bands): from 56 s (1,161 irreducible k-points) to 1.7 min (1,685 irreducible k-points) on 4 vCPUs (Intel Xeon), summing to 5.0 min.", "Together these used 7.4 vCPU-hours."]}}